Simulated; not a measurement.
{"formula": "MnVTe4", "space_group": "P2/m", "property": "magnetic ground state among collinear orders", "method": {"name": "r²SCAN+rVV10", "program": "dft", "known_error": "On metals of V to Ni other than oxides and halides in our tests, it told rightly whether a magnet has a net moment or is an antiferromagnet in 82 of 96, made strong magnets' net moments 14% too large on average, and gave moments to 13 of 22 that have no magnetic order. Its competing phases and elements may have used any of our builds. Put on one zero, their energies agreed within 0.13 meV per atom in nine of ten, but about one magnetic run in fifty ended in another state."}, "notes": ["The moments are spins alone, and a site's is that within a sphere whose radius is about 0.4 of its atom's shortest bond.", "A label such as Te1 counts that element's sites, in the structure's order.", "The values with spin–orbit coupling rest on a further run, with no atom moved and the spins started along c. All the others leave it out.", "The polarisation is averaged over about 0.1 eV.", "Moments that are too large can reverse the polarisation's sign, as they do in iron.", "In our tests, without rVV10, r²SCAN made most magnetic metals' net moments too large, a few by over half. A weak moment can be several times too large, and even a large one may not be real."], "caution": "Some of these results are doubtful; see the notes after them.", "structure": {"cell": {"a": 6.236, "b": 3.75, "c": 6.739, "beta": 91.16}, "sites": [["Mn", "1a", 0, 0, 0], ["V", "1f", 0, 0.5, 0.5], ["Te", "2m", 0.2564, 0, 0.3348], ["Te", "2n", 0.2478, 0.5, 0.8369]], "relaxed_in": "r²SCAN+rVV10", "starting_structure": "a calculated one from the Alexandria database"}, "values": {"magnetic_order": "ferromagnetic", "kind_of_order_is_decided_in_this_method": true, "net_moment_μB_per_formula_unit": 4.59, "magnetisation_T": 0.34, "site_moments_μB": {"Mn": 3.55, "V": 1.78, "Te1": -0.18, "Te2": -0.16}, "spin_polarisation_at_fermi_level_percent": 45, "with_spin_orbit": {"sizes_of_spin_moments_μB": {"Mn": 3.56, "V": 1.8, "Te": 0.16}, "net_spin_moment_μB_per_formula_unit": 4.68}, "without_it_on_the_same_k_points": {"sizes_of_spin_moments_μB": {"Mn": 3.55, "V": 1.78, "Te": 0.18}, "net_spin_moment_μB_per_formula_unit": 4.56}, "list_of_orders": [{"order": "parallel spins", "energy_meV_per_magnetic_atom": 0}, {"order": "spins opposed in none of the Mn–Mn pairs at 3.75 Å, none of the Mn–V pairs at 3.85 Å and all of the Mn–Mn pairs at 6.23 Å", "energy_meV_per_magnetic_atom": 10.1}, {"order": "spins opposed in half of the Mn–Mn pairs at 3.75 Å, 1/4 of the Mn–V pairs at 3.85 Å and none of the Mn–Mn pairs at 6.23 Å", "energy_meV_per_magnetic_atom": 66}, {"order": "spins opposed in all of the Mn–Mn pairs at 3.75 Å, half of the Mn–V pairs at 3.85 Å and none of the Mn–Mn pairs at 6.23 Å", "energy_meV_per_magnetic_atom": 95}, {"order": "Mn opposed to V (spins opposed in none of the Mn–Mn pairs at 3.75 Å, all of the Mn–V pairs at 3.85 Å and none of the Mn–Mn pairs at 6.23 Å)", "energy_meV_per_magnetic_atom": 125}]}, "ground_state": {"method": "r²SCAN+rVV10", "program": "dft", "energy_above_hull_meV_per_atom": 40}, "notes_on_the_results": {"notes": ["By their coarse meshes of k-points, the list's energies can be several meV off.", "This is the lowest state found from 12 collinear starts. The list's distances and energies, per Mn or V atom, are from rougher runs with fewer k-points, on the structure relaxed from parallel spins. With the two compared states relaxed and with the full k-points, the best other state lies 7.1 meV per Mn or V atom higher. The list leaves out further states, from +75 up."]}}